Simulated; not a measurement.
{"layers_of": "CN", "formula": "CN", "series": "Only the coverage changes.", "face": "NiAl(100)", "about": "Part of a network of reactions for the thermal atomic layer deposition of NiAl on itself. The slab was cut from the crystal at rev-vdW-DF2's lattice (a = 2.881 Å), and is 8.6 Å thick, with its lowest 57% of atoms held and Al outermost. In rev-vdW-DF2 its surface energy is 26% above that of the lowest face that was tried, (110), at chemical potentials midway between those of the film's equilibria with its two neighbouring solids. In rev-vdW-DF2's tests of this slab with Cl, CO and an adatom, a finer k-mesh than the energies' moved an energy of adsorption by up to 0.02 eV (1.4%), a wider cell (where the site was the same) by 0.007 eV (0.4%), and more held layers by 0.03 eV (1.9%), where the percentages are of those energies' mean size.", "method": "Plane-wave PAW DFT in our DFT code. rev-vdW-DF2 made the structures and vibrations, from starts that learned potentials proposed, and r²SCAN+rVV10, optB88-vdW and RPBE are single points on those structures. optB88-vdW is close kin to rev-vdW-DF2, so their agreement shows little. RPBE has no dispersion, so it binds large fragments too weakly, to the slab and to each other. A star marks what is adsorbed. Energies are electronic, with no zero-point energy unless they say so. PET-MAD ran with D3 dispersion. The slab is Al48Ni36, with its lowest 48 atoms held, in a cell of 1.00 nm² by 25 Å, with a dipole correction. Its k-mesh is 2×2 shifted for structures and 3×3 shifted for energies, which are extrapolated from a Gaussian smearing of 0.2 eV. Each energy had a search for lower electronic states. rev-vdW-DF2's also tested for a magnet, and the other methods have spin only where it found one. Each layer is the lowest that was found with every copy whole and touching the slab, and with no atom of the slab over about 1.8 Å from its site. It has to repeat with the cell, so an order that doesn't fit is missed. Copies may not come within bonding distance, of about 1.25 single bonds, except by metal, Si or B atoms, or as bare P. Nothing here tests a layer against breaking up, or against a compound of the film.", "known_errors": ["Against 9 binding energies of H, O and small molecules on Ru, Rh and Ir, derived from measurements, the mean absolute error was 0.33 eV (29% of the mean size) in rev-vdW-DF2, 0.49 (43%) in r²SCAN+rVV10, 0.33 (29%) in optB88-vdW and 0.29 (25%) in RPBE. In rev-vdW-DF2, all of them were too strong. RPBE's error is mostly that of NH₃ and two alkanes, which it binds too weakly or not at all. In rev-vdW-DF2, 7 differences between them of over 0.2 eV (0.61 on average) were 25% off, and 100% had the right sign. So rev-vdW-DF2 missed our pass mark (0.2 eV and 25%, with differences under 50% off and 85% right in sign). Trends between faces are barely tested. No measured case had a halogen, a precursor or a large ligand, or was on Mo or a compound.", "Against the 7 densest layers seen in vacuum on Ru and Rh, the mean absolute error was 0.10 of a layer (17% of the mean size) in rev-vdW-DF2, 0.14 (23%) in r²SCAN+rVV10, 0.10 (17%) in optB88-vdW and 0.08 (14%) in RPBE. Ours end where one more molecule binds by under 30 kT, partly at assumed temperatures, and Cl's and Br's were 56% and 31% too dense in rev-vdW-DF2, though slow sticking may limit the measured ones. Against 2 measured falls of binding with coverage on Ru, the mean absolute error was 0.18 eV (41% of the mean size) in rev-vdW-DF2, 0.15 (34%) in r²SCAN+rVV10, 0.18 (40%) in optB88-vdW and 0.07 (16%) in RPBE. So rev-vdW-DF2 met our pass mark (20% in the layers, and 0.2 eV and 50% in the falls). No measured case was of a large ligand, or on Mo or a compound.", "For 42 random fragments and faces, a search twice as long from another seed differed by 0.010 eV a copy on average over 216 counts (4% of their mean change with coverage), and 0.24 at worst, where no atom of the slab had moved by over 0.8 Å. Where one had, it was 0.037 eV a copy on average over 69 counts (11% of their mean change with coverage), and 0.23 at worst.", "In 54 random cases with no spin in the narrower cells, VASP's r²SCAN+rVV10 gave the changes in a copy's mean energy with coverage within 0.011 eV of this program's on average (2.4% of their mean size), and 0.05 eV at worst."], "search": "At each count the learned potential PET-MAD began 80 to 112 relaxations, of ordered and random arrangements and of changes to the lowest. Another learned potential also ranked the lowest, with short anneals. DFT relaxed up to 4 of each count, and a lower one may exist.", "reaction": "CH4(g) + NH3(g) → CN* + 3.5 H2(g)", "how_to_read": "A further copy's energy is the mean for those added since the row before. Structures have z from the clean slab's highest atom. Only the last listed copy vibrates, with everything else still, and it needn't be a typical one.", "clean_face_in_rev-vdW-DF2": {"sides_Å": [[10.39, 0.0], [-3.99, 9.59]], "repeats_of_its_smallest_cell": 12, "work_function_eV": 4.22, "highest_atoms_Å": "Ni 2.40 8.79 -1.36; Ni 4.79 7.19 -1.37; Ni 7.19 5.59 -1.36; Ni -1.60 7.99 -1.37; Ni 0.80 6.39 -1.37; Ni 3.20 4.79 -1.37; Ni 5.59 3.20 -1.37; Ni 7.99 1.60 -1.36; Ni -0.80 4.00 -1.36; Ni 1.60 2.40 -1.36; Ni 3.99 0.80 -1.37; Ni 0.00 0.00 -1.37; Al 2.80 6.79 0.00; Al 5.19 5.19 0.00; Al 7.59 3.59 0.00; Al -1.20 5.99 0.00; Al 1.20 4.40 0.00; Al 3.60 2.80 0.00; Al 5.99 1.20 0.00; Al 4.39 9.19 0.00; Al -0.40 2.00 0.00; Al 2.00 0.40 0.00; Al 0.40 8.39 0.00; Al 6.79 7.59 0.00"}, "layers": [{"copies": 1, "per_nm²": 1.0, "each_further_copy_eV": {"rev-vdW-DF2": 1.48, "r²SCAN+rVV10": 1.74, "optB88-vdW": 1.31, "RPBE": 2.19, "range": "0.88 eV, 52% of their mean size (0.43 eV without RPBE)", "signs": "agree"}, "in_rev-vdW-DF2": {"copies_by_their_bonds": {"C to 2 Al and 1 Ni; N to 2 Al": 1}, "bonds_to_the_slab_Å": {"C–Al": "1.99", "C–Ni": "2.24", "N–Al": "1.91"}, "mean_bader_charge_e": -2.53, "work_function_eV": 4.33, "largest_move_of_a_slab_atom_Å": 0.22, "the_last_copy's_wavenumbers_cm-1": "269 334 491 514 620 1135", "structure_Å": "C 10.89 -0.33 0.86; N 9.76 0.42 0.93"}}, {"copies": 3, "per_nm²": 3.0, "each_further_copy_eV": {"rev-vdW-DF2": 1.76, "r²SCAN+rVV10": 2.05, "optB88-vdW": 1.6, "RPBE": 2.37, "range": "0.77 eV, 40% of their mean size (0.45 eV without RPBE)", "signs": "agree"}, "mean_of_all_copies_eV": {"rev-vdW-DF2": 1.67, "r²SCAN+rVV10": 1.95, "optB88-vdW": 1.5, "RPBE": 2.31}, "in_rev-vdW-DF2": {"copies_by_their_bonds": {"C to 4 Al; N to 2 Al": 2, "C to 2 Al; N to 2 Al": 1}, "bonds_to_the_slab_Å": {"C–Al": "2.00 to 2.52", "N–Al": "1.93"}, "to_the_nearest_other_copy_Å": "4.00 to 4.51", "mean_bader_charge_e": -2.47, "work_function_eV": 4.69, "largest_move_of_a_slab_atom_Å": 0.2, "the_last_copy_is_bonded": "C to 4 Al; N to 2 Al", "the_last_copy's_wavenumbers_cm-1": "245 329 446 477 534 1136", "structure_Å": "C 5.94 2.97 0.88; N 4.85 3.69 1.21; C 10.78 -0.26 0.91; N 9.68 0.47 1.18; C 0.43 6.64 0.88; N 1.52 5.91 1.21"}}, {"copies": 4, "per_nm²": 4.0, "each_further_copy_eV": {"rev-vdW-DF2": 1.95, "r²SCAN+rVV10": 1.98, "optB88-vdW": 1.79, "RPBE": 2.18, "range": "0.39 eV, 20% of their mean size (0.19 eV without RPBE)", "signs": "agree"}, "mean_of_all_copies_eV": {"rev-vdW-DF2": 1.74, "r²SCAN+rVV10": 1.95, "optB88-vdW": 1.58, "RPBE": 2.28}, "in_rev-vdW-DF2": {"copies_by_their_bonds": {"C to 4 Al; N to 2 Al": 2, "C to 2 Al; N to 1 Al": 2}, "bonds_to_the_slab_Å": {"C–Al": "2.00 to 2.46", "N–Al": "1.92 to 2.07"}, "to_the_nearest_other_copy_Å": "3.38", "mean_bader_charge_e": -1.82, "work_function_eV": 4.93, "largest_move_of_a_slab_atom_Å": 0.21, "the_last_copy_is_bonded": "C to 4 Al; N to 2 Al", "the_last_copy's_wavenumbers_cm-1": "225 343 450 475 524 1097", "structure_Å": "C 6.87 5.80 0.82; N 7.96 5.08 1.21; C 3.42 7.82 1.64; N 4.04 8.76 2.02; C 0.22 3.02 1.64; N 0.84 3.97 2.02; C 3.68 1.01 0.82; N 4.77 0.29 1.21"}}, {"copies": 6, "per_nm²": 6.0, "each_further_copy_eV": {"rev-vdW-DF2": 2.04, "r²SCAN+rVV10": 2.06, "optB88-vdW": 1.86, "RPBE": 2.49, "range": "0.63 eV, 30% of their mean size (0.20 eV without RPBE)", "signs": "agree"}, "mean_of_all_copies_eV": {"rev-vdW-DF2": 1.84, "r²SCAN+rVV10": 1.99, "optB88-vdW": 1.67, "RPBE": 2.35}, "in_rev-vdW-DF2": {"copies_by_their_bonds": {"C to 2 Al; N to 1 Al": 6}, "bonds_to_the_slab_Å": {"C–Al": "2.03 to 2.29", "N–Al": "2.04"}, "to_the_nearest_other_copy_Å": "2.91", "mean_bader_charge_e": -1.07, "work_function_eV": 5.15, "largest_move_of_a_slab_atom_Å": 0.16, "the_last_copy's_wavenumbers_cm-1": "194 238 322 330 362 1941", "structure_Å": "C 3.72 8.17 1.54; N 3.09 7.23 1.92; C 8.51 4.97 1.54; N 7.88 4.04 1.92; C 2.92 1.78 1.54; N 2.29 0.84 1.92; C 0.28 3.02 1.54; N 0.90 3.95 1.92; C 5.07 -0.18 1.54; N 5.70 0.76 1.92; C 5.87 6.21 1.54; N 6.50 7.15 1.92"}}, {"copies": 7, "per_nm²": 7.0, "each_further_copy_eV": {"rev-vdW-DF2": 2.51, "r²SCAN+rVV10": 2.99, "optB88-vdW": 2.24, "RPBE": 2.66, "range": "0.75 eV, 29% of their mean size (0.75 eV without RPBE)", "signs": "agree"}, "mean_of_all_copies_eV": {"rev-vdW-DF2": 1.93, "r²SCAN+rVV10": 2.13, "optB88-vdW": 1.75, "RPBE": 2.39}, "in_rev-vdW-DF2": {"copies_by_their_bonds": {"C to 2 Al; N to 1 Al": 5, "C to 1 Al": 2}, "bonds_to_the_slab_Å": {"C–Al": "1.95 to 2.38", "N–Al": "2.01 to 2.03"}, "to_the_nearest_other_copy_Å": "3.06 to 3.16", "mean_bader_charge_e": -0.97, "work_function_eV": 6.5, "largest_move_of_a_slab_atom_Å": 0.16, "the_last_copy_is_bonded": "C to 2 Al; N to 1 Al", "the_last_copy's_wavenumbers_cm-1": "162 225 289 342 353 1962", "structure_Å": "C 0.57 3.38 1.56; N -0.04 2.41 1.88; C 2.72 6.84 1.92; N 2.67 6.95 3.08; C -0.59 9.07 1.59; N -1.53 9.74 1.88; C -1.16 6.00 1.93; N -1.11 6.01 3.10; C 5.36 8.55 1.60; N 6.30 7.89 1.89; C 4.44 4.22 1.53; N 3.82 3.26 1.85; C 6.70 2.15 1.55; N 7.32 3.11 1.88"}}, {"copies": 8, "per_nm²": 8.0, "each_further_copy_eV": {"rev-vdW-DF2": 2.81, "r²SCAN+rVV10": 3.17, "optB88-vdW": 2.58, "RPBE": 3.32, "range": "0.74 eV, 25% of their mean size (0.59 eV without RPBE)", "signs": "agree"}, "mean_of_all_copies_eV": {"rev-vdW-DF2": 2.04, "r²SCAN+rVV10": 2.26, "optB88-vdW": 1.85, "RPBE": 2.51}, "in_rev-vdW-DF2": {"copies_by_their_bonds": {"C to 2 Al; N to 1 Al": 5, "C to 1 Al": 3}, "bonds_to_the_slab_Å": {"C–Al": "1.95 to 2.39", "N–Al": "1.99 to 2.01"}, "to_the_nearest_other_copy_Å": "3.01 to 3.24", "mean_bader_charge_e": -0.92, "work_function_eV": 7.06, "largest_move_of_a_slab_atom_Å": 0.24, "the_last_copy_is_bonded": "C to 1 Al", "the_last_copy's_wavenumbers_cm-1": "56 72 258 264 377 2154", "structure_Å": "C 0.60 8.25 1.86; N 0.81 8.11 3.00; C 5.03 1.86 1.55; N 4.08 2.50 1.84; C 8.69 2.86 1.65; N 7.72 3.51 1.87; C -2.17 6.62 1.55; N -3.13 7.26 1.84; C 0.83 1.17 1.63; N 1.80 0.53 1.85; C 1.10 4.40 1.91; N 0.94 4.34 3.07; C 3.79 6.13 1.57; N 4.75 5.49 1.85; C 4.35 9.28 1.91; N 4.34 9.45 3.07"}}, {"copies": 9, "per_nm²": 9.0, "each_further_copy_eV": {"rev-vdW-DF2": 3.37, "r²SCAN+rVV10": 3.77, "optB88-vdW": 3.14, "RPBE": 3.92, "range": "0.78 eV, 22% of their mean size (0.63 eV without RPBE)", "signs": "agree"}, "mean_of_all_copies_eV": {"rev-vdW-DF2": 2.19, "r²SCAN+rVV10": 2.43, "optB88-vdW": 2.0, "RPBE": 2.67}, "in_rev-vdW-DF2": {"copies_by_their_bonds": {"C to 1 Al": 5, "C to 2 Al; N to 1 Al": 4}, "bonds_to_the_slab_Å": {"C–Al": "1.93 to 2.35", "N–Al": "1.97 to 1.98"}, "to_the_nearest_other_copy_Å": "2.96 to 3.14", "mean_bader_charge_e": -0.89, "work_function_eV": 7.78, "largest_move_of_a_slab_atom_Å": 0.22, "the_last_copy_is_bonded": "C to 1 Al", "the_last_copy's_wavenumbers_cm-1": "70 81 255 260 383 2155", "structure_Å": "C 5.14 5.30 1.88; N 5.00 5.48 3.03; C 2.66 1.41 1.55; N 3.30 2.37 1.83; C -2.12 4.60 1.55; N -1.47 5.56 1.83; C 3.63 8.04 1.62; N 4.27 9.00 1.84; C -0.39 2.02 1.87; N -0.36 2.05 3.04; C 6.29 1.74 1.74; N 6.61 2.32 2.70; C -3.21 8.08 1.74; N -2.79 8.59 2.70; C 1.97 5.55 1.62; N 1.33 4.58 1.83; C 0.52 8.38 1.88; N 0.74 8.31 3.03"}}, {"copies": 10, "per_nm²": 10.0, "mean_of_all_copies_eV": {"rev-vdW-DF2": 2.36, "r²SCAN+rVV10": 2.61, "optB88-vdW": 2.16, "RPBE": 2.88}, "in_rev-vdW-DF2": {"copies_by_their_bonds": {"C to 1 Al": 4, "C to 2 Al; N to 1 Al": 4, "C to 2 Al and 2 Ni; N to 2 Al": 1, "N to 2 Al": 1}, "bonds_to_the_slab_Å": {"C–Al": "1.94 to 2.48", "C–Ni": "1.91 to 1.92", "N–Al": "1.84 to 2.12"}, "to_the_nearest_other_copy_Å": "2.86 to 3.05", "mean_bader_charge_e": -1.0, "work_function_eV": 7.45, "largest_move_of_a_slab_atom_Å": 1.62, "the_last_copy_is_bonded": "N to 2 Al", "the_last_copy's_wavenumbers_cm-1": "110 153 260 312 421 1856", "structure_Å": "C -1.59 4.81 -0.01; N -0.79 5.34 0.88; C 2.62 6.58 1.88; N 2.38 6.28 2.98; C 0.27 8.31 1.83; N -0.34 7.82 2.72; C -0.99 2.32 1.67; N -1.82 2.85 2.31; C 5.82 1.29 1.86; N 5.64 1.40 3.01; C 2.03 3.80 1.49; N 3.01 3.18 1.73; C 6.12 4.25 1.73; N 5.22 5.00 1.85; C 4.51 9.07 1.88; N 4.69 8.92 3.02; C 1.70 0.59 1.82; N 1.40 0.77 2.94; C 7.01 7.13 2.96; N 7.16 7.24 1.77"}}, {"copies": 12, "per_nm²": 12.1, "mean_of_all_copies_eV": {"rev-vdW-DF2": 2.69, "r²SCAN+rVV10": 2.96, "optB88-vdW": 2.48, "RPBE": 3.26}, "in_rev-vdW-DF2": {"copies_by_their_bonds": {"N to 2 Al": 3, "C to 1 Al": 3, "N to 1 Al": 2, "C to 2 Al; N to 1 Al": 2, "C to 2 Al": 1, "C to 2 Al and 3 Ni; N to 2 Al and 1 Ni": 1}, "bonds_to_the_slab_Å": {"C–Al": "1.91 to 2.53", "C–Ni": "1.82 to 2.08", "N–Al": "1.81 to 2.10", "N–Ni": "2.07"}, "to_the_nearest_other_copy_Å": "2.52 to 2.93", "copies_under_a_slab_atom": 1, "mean_bader_charge_e": -0.94, "work_function_eV": 8.28, "largest_move_of_a_slab_atom_Å": 1.41, "the_last_copy_is_bonded": "C to 2 Al; N to 1 Al", "the_last_copy's_wavenumbers_cm-1": "174 275 298 350 445 1983", "structure_Å": "C -1.57 2.95 1.66; N -1.04 2.66 2.66; C 0.98 8.17 2.79; N 0.63 8.37 1.67; C 4.37 3.54 -0.58; N 3.95 4.36 0.36; C 6.61 7.47 2.84; N 6.44 7.25 1.66; C 1.26 4.22 2.84; N 1.52 4.00 1.67; C 6.14 1.48 1.91; N 6.24 1.74 3.05; C -1.17 5.94 1.87; N -1.18 5.84 3.03; C 6.51 4.20 1.68; N 5.71 4.72 2.36; C 3.06 6.76 2.96; N 3.25 6.59 1.76; C 4.51 9.36 2.89; N 4.45 9.34 1.70; C 3.43 2.30 3.14; N 3.37 1.98 4.26; C -3.35 10.58 1.51; N -2.43 9.93 1.87"}}], "denser_layers": "With 13 copies DFT's relaxations left no such layer: two copies came within bonding distance (7 starts). So the last row is where the search ended, and a real layer may saturate before or after it.", "lower_structures": ["In rev-vdW-DF2, with 10 in the cell, a start in which one of the slab's atoms left its site ended 2.04 eV a cell lower, so that layer is at best metastable.", "In rev-vdW-DF2, with 12 in the cell, a start in which one of the slab's atoms left its site ended 1.51 eV a cell lower, so that layer is at best metastable."], "whether_the_methods_agree_on_further_copies": {"margin_eV": 0.05, "on_each_member's_sign": {"agree": 7, "disagree": 0}, "on_each_pair's_order": {"agree": 18, "disagree": 1, "too_close_to_tell": 2}}, "doubts": ["Some of these results are doubtful; see the notes after them."], "notes_on_the_results": {"doubts": ["With 10, 12 in the cell, atoms of the slab move by up to 1.6 Å, which the listed structures don't show. So those energies include a lifting of atoms or a rebuilding of the face, which wasn't searched for itself. They can lie several eV a cell above the lowest, so no further copy's energy is listed between such a row and the next."]}, "run_times": ["a search for a fragment's layers with the learned potential PET-MAD (112 atoms): 3,478 s on 16 vCPUs (AMD EPYC).", "anneals by molecular dynamics, and relaxations with a learned potential, and not DFT, 10 runs (86 to 110 atoms): 91 to 153 s each on one shared H100.", "relaxations with a learned potential, and not DFT, 10 runs (86 to 110 atoms): 1 to 8 s each on one shared H100.", "rev-vdW-DF2 relaxation of a slab in our DFT code, 45 runs (84 to 110 atoms): 46 to 705 s each on 16 vCPUs (AMD EPYC, Intel Xeon).", "rev-vdW-DF2 single point on a slab in our DFT code, with a search for lower electronic states, 11 runs (84 to 108 atoms): 25 to 761 s each on 16 vCPUs (AMD EPYC, Intel Xeon).", "r²SCAN+rVV10 single point on a slab in our DFT code, with a search for lower electronic states, 10 runs (84 to 108 atoms): 125 to 430 s each on 16 vCPUs (AMD EPYC, Intel Xeon).", "optB88-vdW single point on a slab in our DFT code, with a search for lower electronic states, 10 runs (84 to 108 atoms): 33 to 103 s each on 16 vCPUs (AMD EPYC, Intel Xeon).", "RPBE single point on a slab in our DFT code, with a search for lower electronic states, 10 runs (84 to 108 atoms): 31 to 70 s each on 16 vCPUs (AMD EPYC, Intel Xeon).", "rev-vdW-DF2 force constants of an adsorbate by finite differences in our DFT code, 9 runs (86 to 108 atoms): 148 to 623 s each on 16 vCPUs (AMD EPYC, Intel Xeon)."]}